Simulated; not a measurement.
{"formula": "Tb3ONSe2", "space_group": "C2/m", "property": "band gap", "method": {"name": "HSE06, without phonons or spin–orbit coupling", "program": "our DFT code", "known_error": "In our tests on six semiconductors with 4f electrons in the core, HSE06's gap was narrower than the measured one, mostly an edge of absorption, by 0.35 eV on average and by up to 0.6."}, "notes": ["Real 4f levels can lie within the gap, and absorb light below it.", "Coordinates of k are in the reciprocal axes of the conventional cell.", "The remaining notes are on the crystal's structure and ground state.", "Tb is calculated as trivalent, with its 4f electrons held in the core, so their moment and levels are left out. Its PAW file is pslibrary's, regenerated with an added f projector that was set by agreement with VASP."], "values": {"band_gap_eV": 2.93, "gap_type": "direct", "valence_top_at": "zone-boundary point k = (1, 0, 0)", "conduction_bottom_at": "zone-boundary point k = (1, 0, 0)", "least_direct_gap_eV": 2.93}, "structure": {"cell": {"a": 15.548, "b": 3.914, "c": 9.753, "beta": 98.17}, "sites": [["Tb", "4i", 0.0476, 0, 0.2586], ["Tb", "4i", 0.1943, 0, 0.675], ["Tb", "4i", 0.3926, 0, 0.0555], ["O", "4i", 0.4627, 0, 0.8623], ["N", "4i", 0.0952, 0, 0.811], ["Se", "4i", 0.2141, 0, 0.1497], ["Se", "4i", 0.3702, 0, 0.5289]], "relaxed_in": "r²SCAN", "starting_structure": "a calculated one from the Materials Project"}, "ground_state": {"method": "r²SCAN", "program": "our DFT code", "energy_above_hull_meV_per_atom": 2, "band_gap_eV": 2.44, "magnetic_order_without_4f_moments": "none"}, "notes_on_the_results": {"notes": ["The remaining notes are on the crystal's structure and ground state.", "Tb's filled 4f level can really lie above the anions' bands, and narrow the gap greatly. Tb₂O₃'s measured optical gap is 3.8 eV (quoted by Gillen et al., arXiv:1208.0503), while in our test HSE06 gave 5.1 with Tb's 4f shell frozen."]}, "run_times": {"this_property": ["Our DFT code, HSE06 single point with band energies (14 atoms, 36 k-points, bands at 4 k-points): 2.9 min on 16 vCPUs (AMD EPYC)."]}}